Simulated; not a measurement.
{"formula": "Sc8Ge3SiTe4", "space_group": "R-3m", "property": "plasma frequency and Fermi velocity", "method": {"name": "r²SCAN", "program": "The DFT code and BoltzTraP2 26.3.1", "known_error": "In our tests on 28 metals, its plasma frequencies missed the measured ones by 13% in the median and were mostly too high, most of all in the magnets Fe and FeSn, at 1.7 and 2.6 times the measured."}, "caution": "Some of these results are doubtful; see the notes after them.", "values": {"plasma_frequency_eV": null, "rms_fermi_velocity_1e5_m_per_s": null, "resistivity_times_mean_free_path_1e-16_ohm_m2": null}, "structure": {"cell": {"a": 8.013, "c": 20.133}, "sites": [["Sc", "6c", 0, 0, 0.239], ["Sc", "18h", 0.1663, 0.8337, 0.5722], ["Ge", "9d", 0.5, 0, 0.5], ["Si", "3b", 0, 0, 0.5], ["Te", "3a", 0, 0, 0], ["Te", "9e", 0.5, 0, 0]], "relaxed_in": "r²SCAN", "starting_structure": "a calculated one from the Alexandria database"}, "ground_state": {"method": "r²SCAN", "program": "dft", "energy_above_hull_meV_per_atom": 29, "magnetic_order": "none"}, "notes_on_the_results": {"notes": ["The sums over the Fermi surface are at 300 K, without spin–orbit coupling. The plasma frequency is Drude's, unscreened. All electrons are taken to have one mean free path λ, which isn't calculated. Correlations that make electrons heavier are left out. The figures below failed a check, so they are only a guide, and aren't given as values.", "The plasma frequency is 2.04 eV in the ab plane and 1.94 along c, with a root mean square of 2.01. The root-mean-square velocity is 5.15 × 10⁵ m/s. On their own k-mesh, these sums have 0.14 states per eV and atom at the Fermi level.", "The resistivity times λ is 64.2 × 10⁻¹⁶ Ω m² in the ab plane and 69.8 along c, with a harmonic mean of 66.0.", "These figures aren't quite converged: between the two densest k-meshes that were used, the lowest, the middle and the highest plasma frequency differ by 0.09, 0.10 and 0.10 eV, and their root mean square by 5%.", "These figures fail our check of the slopes at some points, where the interpolated ones are about 7% too shallow."]}, "run_times": {"this_property": ["r²SCAN single point with band energies, 21 runs (16 atoms, 5×5×5 k-mesh): from 10 s (bands at 32 k-points) to 3.0 min (bands at 1,318 k-points) on 16 vCPUs, summing to 24 min.", "BoltzTraP2, band interpolation and Boltzmann transport, 5 runs (16 atoms, 6 bands): from 3 s (32 irreducible k-points) to 8 s (1,156 irreducible k-points) on 4 vCPUs (AMD EPYC), summing to 20 s.", "BoltzTraP2, band interpolation and Boltzmann transport, 2 runs (16 atoms, 6 bands): 48 s (3,281 irreducible k-points) and 6.3 min (9,224 irreducible k-points) on 32 vCPUs (AMD EPYC).", "Together these used 10 vCPU-hours."]}}